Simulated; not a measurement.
{"formula": "AgNiF3", "space_group": "R-3", "property": "band gap", "method": {"name": "HSE06, without phonons or spin–orbit coupling", "program": "dft", "known_error": "In our tests on 44 magnetic insulators of 3d metals, HSE06 missed the measured gap, mostly an edge of absorption, by 0.7 eV on average, and was usually too wide."}, "notes": ["Excitations within a partly filled d shell can absorb light far below this gap.", "The remaining notes are on the crystal's structure and ground state.", "r²SCAN+U can choose the wrong magnetic order, or give one to a crystal that really has none."], "caution": "The crystal's structure or ground state is in some doubt; see the notes after the results.", "values": {"band_gap_eV": 3.5, "gap_type": "direct", "valence_top_at": "Γ", "conduction_bottom_at": "Γ", "least_direct_gap_eV": 3.5, "sizes_of_the_largest_moments_within_atomic_spheres_μB": {"Ni": 1.76}}, "structure": {"cell": {"a": 5.28, "c": 16.727}, "sites": [["Ag", "6c", 0, 0, 0.1477], ["Ni", "6c", 0, 0, 0.3371], ["F", "18f", 0.0072, 0.3762, 0.9328]], "relaxed_in": "r²SCAN+U (U = 2.4 eV on Ni)", "starting_structure": "a calculated one from the Alexandria database"}, "ground_state": {"method": "r²SCAN+U", "program": "dft", "energy_above_hull_meV_per_atom": 39, "band_gap_eV": 2.03, "magnetic_order": "ferromagnetic", "kind_of_order_is_decided_in_this_method": false}, "notes_on_the_results": {"notes": ["Both edges belong to the majority spin.", "The remaining notes are on the crystal's structure and ground state.", "The crystal lies 39 meV per atom above another structure of this formula, one from our own calculations in space group Pnma.", "The magnetic order is undecided, since the lowest states are too close to rank with confidence.", "The gap depends on the order: in r²SCAN+U and on the same k-points, another state, with opposed spins and no net moment, has a gap that is 0.14 eV wider."]}, "run_times": {"this_property": ["HSE06 single point (10 atoms, 4×4×4 k-mesh, spin-polarised): 52 s on 16 vCPUs (Intel Xeon)."]}}